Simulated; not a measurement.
{"property": "binding of a point defect to a dislocation", "host": "CdTe", "host_structure": "zinc-blende", "dislocation": "30° Shockley partial", "burgers_vector": "1/6⟨112⟩, 2.68 Å long", "line": "⟨110⟩", "glide_plane": "{111}", "core": "Cd core", "form": "glide set, unreconstructed", "defect": "interstitial H", "series": ["Interstitials at the 30° Shockley partial (Cd core) in CdTe, by defect", "Interstitial H at the dislocations of CdTe, by dislocation"], "definition": "The defect's energy in the perfect crystal less that at its best place found at the core, each over the same cell without it, so that a positive value means attraction. The defect is defined by the atoms added and removed, and may take any shape. The main value has the Fermi level at the middle of each method's own gap, and on each side the charge that HSE06 makes stable there, among those found. The cores' own bands keep their filling.", "cell": "A periodic cell of 576 atoms, 18.5 Å long along the line, has two straight dislocations of opposite sign, joined by a ribbon of intrinsic stacking fault. Each lies 22 Å from the nearest other, and the cell was strained to cancel its mean stress, except along the line. The two cores are chemically unlike, and can carry opposite charges, which shifts each one's electrostatic potential. One dislocation takes the defect.", "method": "Plane-wave PAW DFT in our DFT code, at 0 K, with no vibrations or spin–orbit coupling. Every run has a cutoff of 330 eV (the middle of its fade, and below the program's default for many elements), with our DFT code's larger frozen core for Cd and Te, and Gaussian smearing of 0.01 eV. r²SCAN relaxed the structures, at its own lattice. The values in HSE06 and a dielectric-dependent r²SCAN hybrid (13.3% exact exchange, which is 1/ε∞ in r²SCAN) are single points on those. Each supercell's energy follows our DFT code's search for lower electronic states, magnetic ones included. The reference is a perfect supercell of 576 atoms with the same length along the line. Forces are under 0.02 eV/Å, at the k-point (¼, ¼, ¼). Charged cells have Kumagai and Oba's correction, with r²SCAN's static permittivity (a mean of 10.7), and the two cells are aligned by the potential at the atoms farthest from the cores. A charge counts only where our own test finds its carriers bound to the defect, and not spread through the cell or along a core. A carrier that only a hybrid's own relaxation would trap is missed.", "search": "At the core the learned potential PET-MAD made 96 relaxations, from unlike hollows and other places and from random leaps. At each charge of the main search another learned potential relaxed 76 starts. DFT relaxed 15 structures: the lowest of those, and at other charges its own lowest, and some for their likeness to the crystal's best. The perfect crystal was searched likewise, with 13 in DFT.", "known_errors": "This kind of calculation missed its small check against measurements. In Si, r²SCAN binds neutral O 44% and neutral B 90% more strongly than measured, and neutral Au 53% more weakly, though measurements average over sites. A weaker check of sites, mostly against images of nitride alloys, passed with 9 of 10: in eight cases in GaN, AlN and diamond (four from one experiment) r²SCAN puts the solute on the observed side of the core, as its size alone would, and in GaN it picks the dislocation that gathers more Al, but not the one that gathers more Mg. Binding energies in other hosts, and the charge levels, are unchecked. In 15 repeats, a cell with 1.8 times the atoms changed r²SCAN's binding by 0.025 eV (3%) on average, and by up to 0.08 eV (20%) for a charged dopant in GaAs. In 5, a longer line changed it by 0.016 eV (1%) on average. In 29 random cases, two searches from different seeds, one twice as wide and neither with exchanges of atoms, gave main values within 0.05 eV in 25. For a vacancy and an interstitial in SiC they differed by 0.6 and 0.7 eV (19 and 66%). In 6 cases the energy at some charge differed by over 0.1 eV, so the other charges and the levels are less sure. On 67 bindings in 14 semiconductors, r²SCAN in VASP differed by 0.024 eV (2%) on average, and at most by 0.18 eV (43%), for Cu in InP. That leaves out five in which VASP ended in another spin state, and those in which it gave no value. In 58 tests of r²SCAN, PBEsol and RPBE on small cells, these settings gave forces within 0.5% of those at 600 eV with the default cores.", "doubts": ["A charged defect's binding here includes the electrostatic potential of a charged line, which depends on the distance to the other core, and in a real crystal on its screening."], "charge": {"at_the_core": -1, "in_the_perfect_crystal": 1}, "binding_energy_eV": {"r²SCAN": 0.82, "HSE06": 0.56, "dielectric-dependent r²SCAN hybrid": 0.78}, "agreement": "All find attraction. They span 0.26 eV, or 36% of their mean size.", "by_charge": {"+3": {"r²SCAN at the core": "not calculated", "r²SCAN in the perfect crystal": "leaves holes in a band"}, "+1": {"r²SCAN at the core": "1 Te at 1.68 Å, 0.0 μB", "r²SCAN in the perfect crystal": "1 Te at 1.67 Å, 0.0 μB", "binding_eV": {"r²SCAN": -0.06, "HSE06": -0.06}}, "0": {"r²SCAN at the core": "leaves holes in a band", "r²SCAN in the perfect crystal": "1 Cd at 1.95 Å, 1.0 μB, and metastable, as freeing carriers to a band gains 0.38 eV"}, "−1": {"r²SCAN at the core": "2 Cd at 1.83 Å, 0.0 μB", "r²SCAN in the perfect crystal": "2 Cd at 1.95–1.96 Å, 0.0 μB", "binding_eV": {"r²SCAN": 1.68, "HSE06": 1.72}}, "−3": {"r²SCAN at the core": "not calculated", "r²SCAN in the perfect crystal": "leaves electrons in a band"}}, "charge_levels": {"about": "Transitions between the charges that count, in eV above the perfect crystal's valence edge, so with no shallow, hydrogen-like ones. HSE06 has only the charges that r²SCAN makes stable in or near its gap, at the core or in the crystal. The core's are given only within the window in which the clean core stays neutral, as judged by the clean array's bands and by opening or forming a bond to trap two carriers, with like trials of one.", "r²SCAN": {"crystal's_gap": 1.17, "in_the_perfect_crystal": {"+1/−1": 1.01}, "window": [0.36, 1.12], "at_the_core": "none found", "binding_eV_with_the_Fermi_level_at_the_window's_ends": [0.37, 1.68]}, "HSE06": {"crystal's_gap": 1.52, "in_the_perfect_crystal": {"+1/−1": 1.34}, "window": [0.38, 1.46], "at_the_core": {"+1/−1": 0.45}, "binding_eV_with_the_Fermi_level_at_the_window's_ends": [-0.06, 1.72]}}, "by_place": {"about": "r²SCAN's binding at each unlike place that it relaxed, with the charge +1 there and in the perfect crystal. It leaves out 1 where the defect didn't hold that charge or the other dislocation changed, which may be lower.", "columns": ["x from the core's middle (Å)", "y", "the clean site's volume (% over the crystal's)", "nearest atoms", "binding (eV)"], "rows": [[-3.8, -8.3, 1.1, "1 Te at 1.68 Å", -0.06], [-0.5, -6.0, 2.5, "1 Te at 1.67 Å", -0.16], [-3.3, -6.6, 1.4, "1 Te at 1.66 Å", -0.19], [-0.9, -4.4, 2.8, "1 Te at 1.67 Å", -0.19], [-5.2, -0.4, -0.1, "1 Te at 1.68 Å", -0.28], [3.2, -1.0, 3.3, "1 Te at 1.67 Å", -0.32], [-2.8, -0.1, 2.9, "1 Te at 1.68 Å", -0.35]]}, "structures_in_r²SCAN": {"about": "Of the main states. Atoms are given in Å from the guest, with z along the line, and at the core y normal to {111}. The crystal's nearest neighbours are 2.84 Å apart. An interstitial's clean site is the six nearest atoms of the clean cell. A Löwdin charge depends on its basis, and suits only a comparison of the two places.", "clean_core": {"period_ang": 4.64, "in_9.27_ang_of_line": {"rings_of_3_4_5_or_7_atoms": {}, "atoms_without_their_four_usual_neighbours": {"Cd bonded to 3 Te": 2}}, "shortest_and_longest_bonds_ang": {"Cd–Te": [2.75, 2.91]}, "least_and_greatest_bond_angle_deg": [93, 125]}, "at_the_core": {"ang_from_the_core's_middle": 0.1, "side": "level with its middle", "clean_site's_Voronoi_volume_percent_over_the_crystal's": 5.6, "electron's_potential_energy_at_the_clean_site_over_the_far_atoms'_eV": -0.52, "nearest_atoms": "2 Cd at 1.83 Å", "host_atoms_that_moved_over_0.3_bonds": 0, "Lowdin_charge_e": -0.62, "moment_added_to_the_cell_muB": 0.0, "charge_correction_eV": 0.06, "atoms": ["H 0.00 0.00 0.00", "Cd 0.07 -0.01 1.83", "Cd -0.09 0.00 -1.83", "Te 2.53 -1.33 1.88", "Te -2.55 -1.32 -1.89", "Te -0.04 2.76 -2.30", "Te 0.03 2.73 2.41", "Cd 3.71 -0.35 -0.52", "Cd -3.73 -0.33 0.50", "Te 2.26 -1.22 -2.85", "Te -2.28 -1.21 2.84", "Cd -1.30 3.65 0.09", "Te -3.89 2.52 0.28", "Te 3.92 2.50 -0.22", "Cd -2.08 -4.11 -1.43", "Cd 2.13 -4.13 1.40", "Cd 2.70 3.60 2.10", "Te -0.60 -4.93 0.92"]}, "in_the_perfect_crystal": {"nearest_atoms": "1 Te at 1.67 Å", "host_atoms_that_moved_over_0.3_bonds": 0, "Lowdin_charge_e": -0.06, "moment_added_to_the_cell_muB": 0.0, "charge_correction_eV": 0.06, "atoms": ["H 0.00 0.00 0.00", "Te 0.01 1.67 -0.01", "Cd 0.01 -2.35 -0.02", "Cd -1.43 2.28 2.47", "Cd -1.43 2.28 -2.50", "Cd 2.89 2.27 -0.02", "Te -2.75 -2.58 -0.02", "Te 1.39 -2.58 2.37", "Te 1.39 -2.58 -2.40", "Te 0.02 1.24 4.64", "Te -4.03 1.24 2.30", "Te -4.03 1.24 -2.34", "Te 4.04 1.23 2.32", "Te 0.02 1.23 -4.67", "Te 4.04 1.23 -2.36", "Cd -0.03 -1.60 4.66", "Cd -4.02 -1.60 2.36", "Cd 4.09 -1.60 2.29", "Cd -4.03 -1.60 -2.39", "Cd -0.03 -1.61 -4.69", "Cd 4.09 -1.60 -2.32"]}}, "run_times": ["r²SCAN relaxation of the host alone in the dipole's cell, with a search for lower electronic states, in our DFT code (576 atoms): 81 s on one H200.", "a search of a defect's sites and shapes, with the learned potential PET-MAD, 2 runs (576 atoms): 201 to 411 s each on 16 vCPUs (AMD EPYC, Intel Xeon).", "r²SCAN relaxation of the defect in the dipole's cell, with a search for lower electronic states, in our DFT code, 15 runs (577 atoms): 75 to 431 s each on one H100.", "relaxations with a learned potential, and not DFT, 10 runs (577 atoms): 17 to 28 s each on one shared H100.", "HSE06 single point of the defect in the dipole's cell, with a search for lower electronic states, in our DFT code, 2 runs (577 atoms): 179 to 183 s each on one H100.", "HSE06 single point of the host alone in the dipole's cell, with a search for lower electronic states, in our DFT code (576 atoms): 143 s on one H200.", "r²SCAN relaxation of carriers that the clean core traps, in the dipole's cell, with a search for lower electronic states, in our DFT code, 2 runs (576 atoms): 77 to 381 s each on one H200.", "r²SCAN relaxation of carriers that the clean core traps, in the dipole's cell, with a search for lower electronic states, in our DFT code, 4 runs (576 atoms): 81 to 231 s each on one H100.", "dielectric-dependent r²SCAN hybrid single point of the defect in the dipole's cell, with a search for lower electronic states, in our DFT code (577 atoms): 252 s on one H100.", "dielectric-dependent r²SCAN hybrid single point of the host alone in the dipole's cell, with a search for lower electronic states, in our DFT code (576 atoms): 204 s on one H200.", "r²SCAN relaxation of the host alone in the perfect supercell, with a search for lower electronic states, in our DFT code (576 atoms): 61 s on one H100.", "r²SCAN relaxation of the defect in the perfect supercell, with a search for lower electronic states, in our DFT code, 13 runs (577 atoms): 69 to 176 s each on one H100.", "HSE06 single point of the defect in the perfect supercell, with a search for lower electronic states, in our DFT code, 2 runs (577 atoms): 178 to 185 s each on one H100.", "HSE06 single point of the host alone in the perfect supercell, with a search for lower electronic states, in our DFT code (576 atoms): 135 s on one H200.", "dielectric-dependent r²SCAN hybrid single point of the defect in the perfect supercell, with a search for lower electronic states, in our DFT code (577 atoms): 253 s on one H100.", "dielectric-dependent r²SCAN hybrid single point of the host alone in the perfect supercell, with a search for lower electronic states, in our DFT code (576 atoms): 201 s on one H200."]}